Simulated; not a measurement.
{"formula": "LiN3", "space_group": "C2/m", "property": "relaxed structure and ground state", "method": {"name": "r²SCANh", "program": "dft", "in_general": "The crystal is relaxed with density functional theory in a plane-wave PAW code, using r²SCANh, a hybrid of r²SCAN with a tenth of exact exchange, with spin. DFT starts from a learned potential's guess (PET-MAD or PET-OMat) where that lies near the starting structure, and from the starting structure too where the guess goes far. A few collinear magnetic orders are tried wherever a moment survives, and the relaxation keeps the starting symmetry unless such an order lowers it. All this is at 0 K, for perfectly ordered crystals, without zero-point energy, spin–orbit coupling, a Hubbard U or long-range dispersion forces. Here r²SCAN relaxes each crystal first and searches its magnetic orders. r²SCANh then relaxes it again on a coarser k-mesh, and its energy is corrected to the usual mesh by the change that r²SCAN shows between the two. That leaves an error of about 2 meV per atom in an insulator, and up to 20 in a metal. Where both functionals give a crystal no moments and a gap of over 0.15 eV, and r²SCAN shows that the coarser mesh displaces its structure, that is corrected in the same way."}, "structure": {"cell": {"a": 5.533, "b": 3.296, "c": 4.838, "beta": 105.07}, "sites": [["Li", "2a", 0, 0, 0], ["N", "2d", 0, 0.5, 0.5], ["N", "4i", 0.3847, 0, 0.2612]], "relaxed_in": "r²SCANh", "starting_structure": "a calculated one from the Materials Project", "before_relaxation": {"space_group": "C2/m", "cell": {"a": 5.503, "b": 3.269, "c": 4.84, "beta": 104.78}, "sites": [["Li", "2a", 0, 0, 0], ["N", "2d", 0, 0.5, 0.5], ["N", "4i", 0.3846, 0, 0.2592]]}}, "values": {"volume_Å3_per_atom": 10.65, "density_g_per_cm3": 1.91, "formation_energy_eV_per_atom": -0.133, "band_gap_eV": 4.95, "least_direct_gap_eV": 5.44, "magnetic_order": "none"}, "notes_on_the_results": {"notes": ["Relaxed LiN₃: space group C2/m, 4 atoms in the primitive cell, 10.65 Å³ per atom, 1.91 g/cm³", "Neighbours: Li has 6 N (2 at 2.17 and 4 at 2.27 Å) [LiN₆ octahedron, angles 87 to 93°]. N1 has 2 N at 1.17 Å (180° apart). N2 has 1 N at 1.17 Å and 3 Li (1 at 2.17 and 2 at 2.27 Å). The shortest Li–Li distance is 3.22 Å.", "Formation energy: −0.133 eV per atom, from bcc Li (space group Im-3m) and N₂ molecules.", "Magnetism: no moments.", "r²SCAN had relaxed the crystal to 10.69 Å³ per atom.", "Band gap (r²SCANh): 4.95 eV, indirect, from the zone-boundary point k = (0, 0, 0.5) to the zone-boundary point k = (1, 0, −0.5). The least direct gap is 5.44 eV, at the zone-boundary point k = (0.5, 0.5, −0.5). On this structure r²SCAN's gap is 4.20 eV, and its least direct gap is 4.68 eV. Here k is in the reciprocal axes of the conventional cell."]}, "run_times": {"this_calculation": ["r²SCAN single point, 4 runs (4 atoms): from 3 s (75 k-points) to 8 s (968 k-points) on 4 vCPUs (AMD EPYC), summing to 23 s.", "r²SCAN relaxation (4 atoms, 196 k-points, 8 steps): 8 s on 4 vCPUs (AMD EPYC).", "r²SCANh relaxation (4 atoms, 75 k-points, 6 steps): 12 s on 16 vCPUs (Intel Xeon).", "r²SCAN single point with band energies, 4 runs (4 atoms, 196 k-points): from 3 s (bands at 69 k-points) to 4 s (bands at 37 k-points) on 4 vCPUs (AMD EPYC), summing to 14 s.", "r²SCANh single point with band energies (4 atoms, 147 k-points, bands at 6 k-points): 4 s on 16 vCPUs (AMD EPYC).", "Together these used 7.3 vCPU-minutes."]}}